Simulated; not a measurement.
{"formula": "K3Sc2MoO6", "space_group": "C2/m", "property": "magnetic ground state among collinear orders", "method": {"name": "r²SCAN+U (U = 2.7 eV on Mo)", "program": "dft", "known_error": "On oxides and halides with a U in our tests, it told rightly whether a magnet has a net moment or is an antiferromagnet in 158 of 184, missed measured ordered moments by 0.3 μB on average, and gave an order to 10 of 11 that really have none. Its competing phases and elements may have used any of our builds. Put on one zero, their energies agreed within 0.13 meV per atom in nine of ten, but about one magnetic run in fifty ended in another state."}, "notes": ["The moments are spins alone, and a site's is that within a sphere whose radius is about 0.4 of its atom's shortest bond. That holds only a third to three quarters of a 4d or 5d ion's spin.", "A label such as O1 counts that element's sites, in the structure's order.", "The gap in r²SCAN+U may be too narrow, but a U on Mo or W can also open a gap in a crystal that is really a metal."], "caution": "Some of these results are doubtful; see the notes after them.", "values": {"magnetic_order": "antiferromagnetic", "kind_of_order_is_decided_in_this_method": true, "net_moment_μB_per_formula_unit": 0.0, "site_moments_μB": {"Mo": [1.79, -1.79], "O1": [0.03, -0.03], "O2": [0.03, -0.03]}, "list_of_orders": [{"order": "the ground state's order (spins opposed in none of the Mo–Mo pairs at 5.58 Å, all at 6.35 Å and all at 7.12 Å)", "energy_meV_per_magnetic_atom": -0.8}, {"order": "parallel spins", "energy_meV_per_magnetic_atom": 0}, {"order": "spins opposed in 2/3 of the Mo–Mo pairs at 5.58 Å, all at 6.35 Å and none at 7.12 Å", "energy_meV_per_magnetic_atom": 0.0}, {"order": "spins opposed in 2/3 of the Mo–Mo pairs at 5.58 Å, none at 6.35 Å and all at 7.12 Å", "energy_meV_per_magnetic_atom": 0.1}]}, "structure": {"cell": {"a": 5.585, "b": 9.671, "c": 6.351, "beta": 107.03}, "sites": [["K", "2a", 0, 0, 0], ["K", "4g", 0, 0.3353, 0], ["Sc", "4h", 0, 0.1668, 0.5], ["Mo", "2d", 0, 0.5, 0.5], ["O", "4i", 0.2215, 0, 0.6792], ["O", "8j", 0.229, 0.3309, 0.6796]], "relaxed_in": "r²SCAN+U (U = 2.7 eV on Mo)", "starting_structure": "a calculated one from the Alexandria database"}, "ground_state": {"method": "r²SCAN+U", "program": "dft", "energy_above_hull_meV_per_atom": 2}, "notes_on_the_results": {"notes": ["By their coarse meshes of k-points, the list's energies can be several meV off.", "The lowest orders that were compared lie within 1 meV per magnetic atom of each other, so in this method the crystal would order only below about 10 K, if at all, unless other pairs of spins couple more strongly.", "The lowest calculated mixture of competing phases rests on the fitted energy of Mo, with which that metal's compounds are usually off by 0.1 eV for each of its atoms, and seldom by over 0.3. Alloys and other metal-rich compounds of Mo are left out in r²SCAN+U, and one of them might lower the mixture.", "Spins are parallel out to 5.58 Å, and opposed in all of the Mo–Mo pairs at 6.35 Å and in all at 7.12 Å. The spins form alternating (001) layers, 6.1 Å apart.", "This is the lowest state found from seven collinear starts. The list's distances and energies, per Mo, are from rougher runs with fewer k-points, on the structure relaxed from parallel spins. With the full k-points, and relaxed only where that promised a gain, this state lies 0.8 meV per Mo below parallel spins. Relaxing this order promised next to no gain, so its structure is the one to which the parallel start relaxed. The list leaves out further states, from +0.1 up."]}}